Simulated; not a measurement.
{"formula": "Rb3Tl3GeI8", "space_group": "R-3m", "property": "relaxed structure and formation energy", "method": {"name": "r²SCAN+rVV10", "program": "our DFT code"}, "notes": ["A learned potential took the relaxation's first steps, and DFT finished it. No distortion of lower symmetry was looked for, except any that an order of spins or orbitals brings, so the crystal may be unstable against one.", "The values with spin–orbit coupling rest on a further run, with no atom moved. All the others leave it out. In our tests on six compounds, our DFT code and VASP differed by 0.01 eV per atom on average in the coupling's effect on the formation energy.", "The hull is built from a list of measured and predicted phases of these elements, in the same method. Most of those were relaxed by a learned potential and then loosely by DFT, which in a few left the potential's cell as it was.", "Without spin–orbit coupling, which lowers free atoms of Tl, Pb, Bi and Po, the cohesive energy is too high.", "A label such as I1 counts that element's sites, in the structure's order.", "The formation energy is relative to bcc Rb, hcp Tl, diamond Ge and solid I₂.", "Our list of phases has no other structure of this formula, so none was compared.", "Without spin–orbit coupling, the gap in r²SCAN+rVV10 of a halide of Tl or Pb is typically about 10% too narrow.", "With spin–orbit coupling a gap in r²SCAN+rVV10 is usually too narrow, so it needn't be nearer the real one than the gap without."], "values": {"formation_energy_eV_per_atom": -0.996, "energy_above_hull_meV_per_atom": 47, "cohesive_energy_eV_per_atom": 2.68, "band_gap_eV": 3.01, "gap_is_direct": false, "least_direct_gap_eV": 3.05, "density_g_per_cm3": 4.62, "volume_Å3_per_atom": 46.86, "magnetic_order": "none", "formation_energy_with_spin_orbit_eV_per_atom": -0.953, "band_gap_with_spin_orbit_eV": 2.75, "least_direct_gap_with_spin_orbit_eV": 2.85, "dimensions_of_bonding": 3, "is_polar": false, "nearest_neighbours_Å": {"Ge–I": 3.05, "Tl–I": 3.48, "Rb–I": 3.58}, "neighbours": {"Rb": "6 I (2 at 3.58 and 4 at 3.62 Å) [RbI₆ octahedron, angles 73 to 107°]", "Tl": "6 I (2 at 3.48 and 4 at 3.50 Å) [TlI₆ octahedron, angles 76 to 104°]", "Ge": "6 I at 3.05 Å [GeI₆ octahedron]", "I1": "3 Tl at 3.48 Å and 3 Rb at 3.58 Å", "I2": "1 Ge at 3.05 Å, 2 Tl at 3.50 Å and 2 Rb at 3.62 Å"}, "lowest_mixture_of_other_formulas": [{"formula": "Tl4GeI6", "space_group": "P4/mnc", "share_of_atoms": 0.55, "formation_energy_eV_per_atom": -0.622, "structure_is_from": "the Materials Project"}, {"formula": "RbI", "space_group": "Fm-3m", "share_of_atoms": 0.267, "formation_energy_eV_per_atom": -1.71, "structure_is_from": "the Materials Project"}, {"formula": "Rb4GeI6", "space_group": "R-3c", "share_of_atoms": 0.183, "formation_energy_eV_per_atom": -1.338, "structure_is_from": "Alexandria"}], "energy_above_that_mixture_meV_per_atom": 47}, "structure": {"cell": {"a": 10.142, "c": 23.671}, "sites": [["Rb", "9d", 0.5, 0, 0.5], ["Tl", "9e", 0.5, 0, 0], ["Ge", "3b", 0, 0, 0.5], ["I", "6c", 0, 0, 0.2538], ["I", "18h", 0.142, 0.858, 0.5744]], "relaxed_in": "r²SCAN+rVV10", "before_relaxation": {"source": "a calculated one from the Alexandria database", "space_group": "R-3m", "cell": {"a": 10.326, "c": 24.447}, "sites": [["Rb", "9d", 0.5, 0, 0.5], ["Tl", "9e", 0.5, 0, 0], ["Ge", "3b", 0, 0, 0.5], ["I", "6c", 0, 0, 0.2537], ["I", "18h", 0.1397, 0.8603, 0.5731]]}}, "notes_on_the_results": {"notes": ["Through its 6 I, Tl shares edges with 4 Tl and 2 Ge. Through its 6 I, Ge shares edges with 6 Tl. That count leaves out Rb.", "No moments survive from a start with parallel spins.", "The band gap is indirect, from the zone-boundary point k = (0, 0.5, 1) to the zone-boundary point k = (0.5, 0, 0.5). The least direct gap lies at the zone-boundary point k = (0.5, 0, 0.5). Here k is in the reciprocal axes of the conventional cell."], "on_the_method": {"known_error": "On compounds with a large volume per atom in our tests, it missed measured formation enthalpies by 0.06 eV per atom and volumes by 1.7% on average. Its competing phases and elements may have used any of our builds. Put on one zero, their energies agreed within 0.13 meV per atom in nine of ten, but about one magnetic run in fifty ended in another state."}}, "run_times": {"relaxation_and_ground_state": ["The learned potential PET-MAD, first guess at the structure, which DFT may not use (15 atoms): 9 s on 4 vCPUs (Intel Xeon).", "Our DFT code, r²SCAN+rVV10 single point, 2 runs (15 atoms): 11 s (2×2×2 k-mesh) and 33 s (16 k-points, spin-polarised) on 4 vCPUs.", "Our DFT code, r²SCAN+rVV10 relaxation, 2 runs (15 atoms): 8 s (16 k-points, 5 steps) and 16 s (4×4×4 k-mesh, 2 steps) on 16 vCPUs (Intel Xeon).", "Our DFT code, r²SCAN+rVV10 single point with band energies, 2 runs (15 atoms, 16 k-points): 14 s (bands at 26 k-points) and 15 s (bands at 24 k-points) on 16 vCPUs (Intel Xeon).", "Our DFT code, r²SCAN+rVV10+SOC single point with band energies, 2 runs (15 atoms, 2×2×2 k-mesh): 22 s (bands at 7 k-points) and 33 s (with a search for the band edges over many further k-points) on 16 vCPUs (Intel Xeon).", "Together these used 32 vCPU-minutes."]}}